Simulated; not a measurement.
{"formula": "TiRhPdSn", "space_group": "I-4m2", "property": "Mössbauer parameters", "of": {"nucleus": "119Sn"}, "method": {"name": "r²SCAN", "program": "dft", "known_error": "In our tests its isomer shifts missed 27 measured ones by 0.12 mm/s on average, and its splittings were typically a quarter off, and too large for tin(II)."}, "notes": ["The parameters are for atoms at rest. Velocities are for the γ ray of 23.87 keV. The splitting has the sign of eQVzz, for the excited level's tabulated quadrupole moment Q of −132 mb (Stone, IAEA, INDC(NDS)-0833, 2021).", "The hyperfine field rests on the calculated magnetic order, leaves out its orbital and dipolar parts, and isn't given as a value. At Sb in Pd₂MnSb it was 15% too large (Phys. Rev. C 13, OSTI 7362589).", "The isomer shift is against CaSnO₃ or SnO₂, from the density at the nucleus by a straight line that is fitted to the measured shifts of 27 sites. How well it ranks similar crystals hasn't been tested.", "Spin–orbit coupling is left out, which can move the gradients at and beside Sn. In our tests it moved some heavy elements' by next to nothing, and Bi's in Bi₂Se₃ by over half.", "The gradients are those of the magnetic state, whose order, uneven filling of the orbitals or slight distortion can give a site a gradient or an asymmetry that the structure's symmetry forbids.", "The remaining notes are on the crystal's structure and ground state.", "r²SCAN can give a metal moments that are too large, or that the real one lacks, and can choose the wrong order."], "values": {"sites": {"Sn": {"isomer_shift_mm_per_s": 1.34, "quadrupole_splitting_mm_per_s": -0.55, "Vzz_1e21_V_per_m2": 6.64, "asymmetry": 0, "Vzz_axis": "along c", "contact_hyperfine_field_T": null}}}, "structure": {"cell": {"a": 4.141, "c": 7.454}, "sites": [["Ti", "2a", 0, 0, 0], ["Rh", "2c", 0, 0.5, 0.25], ["Pd", "2d", 0, 0.5, 0.75], ["Sn", "2b", 0, 0, 0.5]], "relaxed_in": "r²SCAN", "starting_structure": "a calculated one from the Alexandria database"}, "ground_state": {"method": "r²SCAN", "program": "dft", "energy_above_hull_meV_per_atom": 46, "magnetic_order": "ferromagnetic"}, "notes_on_the_results": {"notes": ["At Sn the calculation gives a contact hyperfine field of −0.7 T, counted as positive along the crystal's net spin moment.", "By Löwdin's projections, Sn's valence shell holds 1.32 s and 3.09 p electrons, of which the p orbital along the axis of Vzz holds 1.00 electrons, and the two across it 1.04 each on average. These counts move charge from anions to cations, so they compare only between sites with like neighbours, and to about 0.03 electron. In our tests an imbalance of under 0.2 electron followed the gradient poorly. In a few test crystals an s electron was worth about +3.6 mm/s of shift, and a p electron −0.4."]}, "run_times": {"this_property": ["r²SCAN single point with electric field gradients, 2 runs (4 atoms, spin-polarised): 41 s (6,400 k-points) and 1.7 min (16,000 k-points) on 16 vCPUs (AMD EPYC).", "r²SCAN single point (4 atoms, 3,456 k-points, spin-polarised): 2.0 min on 4 vCPUs (AMD EPYC).", "Together these used 47 vCPU-minutes."]}}